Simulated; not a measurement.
{"formula": "Sc3CoAl5", "space_group": "Amm2", "property": "orbital make-up of the electronic states", "method": {"name": "r²SCAN, with Löwdin's projections of the states", "program": "our DFT code", "known_error": "In our tests on 61 crystals, our DFT code and VASP agreed within 0.05 eV on a centre and 1 point on a share nine times in ten, but another choice of orbitals often changes a share by 10 to 60% of itself, and typically moves a centre by 0.1 eV, or by 0.3 for an early metal's d and 0.7 for a metal's p."}, "notes": ["Our DFT code projects the states on free atoms' orbitals, made orthogonal by Löwdin's method, and our own script averages over energy, so counts and shares are approximate.", "A shell's centre is the mean energy of the middle 80% of its filled states, over all its element's atoms, and its marks are the means around their 10% and 90% points. Its count includes its share of the bonds, so a formally empty shell has one too.", "Energies are from the Fermi level, and states are counted down to −12 eV, or −17 for Sc 3d and Al 3p. A shell may have gaps between its marks, so its centre is a mean and needn't be a level. Weight in a distant band can pull a mark far out, and the centre too.", "Densities of states are of both spins, and are converged to about 5%, except beside narrow peaks and in dips. Those at the Fermi level are averaged over about 0.1 eV, so beside a steep edge they take in its tail.", "The rest of the states lies in shells that aren't named, such as most elements' outer s, or in no orbital, as between the atoms. Most metals' empty p shells aren't projected on, so their neighbours' counts and shares take in part of that weight.", "The d shell of Sc is wide enough to take in part of the neighbours' states, so its weight in the filled states and at the Fermi level can be too high.", "The remaining notes are on the crystal's structure and ground state.", "r²SCAN puts the magnetic metals Cr, Fe and Co too low in energy beside many of their compounds, so one that has been made can seem unstable, most of all where that element is among its competing phases."], "values": {"filled_shells": {"Sc 3d": {"electrons_per_atom": 1.9, "centre_eV": -1.5, "lower_mark_eV": -4.6, "upper_mark_eV": -0.3}, "Co 3d": {"electrons_per_atom": 8.1, "centre_eV": -1.52, "lower_mark_eV": -2.9, "upper_mark_eV": -0.5}, "Al 3p": {"electrons_per_atom": 2.4, "centre_eV": -2.76, "lower_mark_eV": -6.4, "upper_mark_eV": -0.6}}, "states_at_the_fermi_level_per_eV_per_atom": 0.46, "mean_states_per_eV_per_atom_in_ranges_from_the_fermi_level": {"−1.5 to 0 eV": 0.87, "−0.3 to 0 eV": 0.56, "0 to 0.3 eV": 0.38, "0 to 1.5 eV": 0.54}, "shares_at_the_fermi_level_percent": {"Sc 3d": 49, "Al 3p": 29, "Co 3d": 15, "the rest": 7}, "states_at_the_fermi_level_per_eV_per_atom_of_its_element": {"Sc 3d": 0.67, "Co 3d": 0.61, "Al 3p": 0.24}}, "structure": {"cell": {"a": 4.239, "b": 11.832, "c": 6.305}, "sites": [["Sc", "2a", 0, 0, 0], ["Sc", "4d", 0, 0.2235, 0.3467], ["Co", "2b", 0.5, 0, 0.3285], ["Al", "2a", 0, 0, 0.4958], ["Al", "4e", 0.5, 0.1224, 0.6461], ["Al", "4e", 0.5, 0.1518, 0.0756]], "relaxed_in": "r²SCAN", "starting_structure": "a guess, made by putting other elements into another crystal's structure, and relaxing or resizing it with learned potentials"}, "ground_state": {"method": "r²SCAN", "program": "our DFT code", "energy_above_hull_meV_per_atom": 51, "magnetic_order": "none"}, "notes_on_the_results": {"notes": ["Within 1.5 eV of the Fermi level the density of states, per eV and atom and averaged over about 0.1 eV, is highest (1.13) at −1.45 eV. It stays above half of that from −2.18 to −0.18 eV, which reaches beyond those 1.5 eV. Within 1.5 eV of the Fermi level it is lowest (0.23) at +0.40 eV."]}, "run_times": {"this_property": ["Our DFT code, r²SCAN single point with density of states (9 atoms, 441 k-points, 2,304-point k-mesh for the density of states): 35 s on 16 vCPUs (AMD EPYC)."]}}